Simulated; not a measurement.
{"series": "dissociative adsorption, as the face changes (reaction: AsH₃(g) → AsH₂* + H*; crystal: Si; cover of the other sites: H; site's atoms: Ge and Ge)", "what_changes": "the face", "about": "These values are gathered from the members' own records, and the series may have further members that aren't given here. A pair of members is compared in the methods that have both. The methods disagree on it if two put it in opposite orders, each by more than any stated margin, and it's otherwise too close to tell if one is within that margin. Signs are counted likewise. A percentage is null where the mean size is within the margin. Agreement between methods doesn't show that they're right.", "quantities": [{"quantity": "the barrier from the lowest earlier minimum on the surface to the saddle, in eV", "methods_and_checks": [{"for": ["(001)-2×1 with rebonded SB steps, at two neighbouring rebonded atoms at a step's foot (bare Ge and bare Ge)"], "about": "Plane-wave PAW DFT on slabs in the DFT code, with no zero-point terms. A learned potential proposed the structures, r²SCAN+rVV10 converged them, and any other method is a single point on those. This sort of step missed our check against measurements. Against 3 measured activation energies of hydrides' and HCl's sticking on Si(001) and Ge(001), with zero-point terms added and the lowest of our mechanisms for each, r²SCAN+rVV10 was off by 0.33 eV on average (98% of their mean size), and too low in each. On the same structures the error was 0.26 eV (77%) in HSE06-D3(BJ), 0.21 eV (62%) in rev-vdW-DF2, 0.19 eV (57%) in RPBE. An apparent activation energy of sticking is only a rough measure of the saddle's energy from the gas. RPBE has no dispersion term, so can put a state that dispersion binds, as it does a large adsorbed molecule, far too high. The methods' agreement is therefore also counted without it."}, {"for": ["(001)-2×1, at the two atoms of one dimer (bare Ge and bare Ge)", "(110), at two bonded surface atoms (bare Ge and bare Ge)"], "about": "Plane-wave PAW DFT on slabs in the DFT code, with no zero-point terms. A learned potential proposed the structures, r²SCAN+rVV10 converged them, and any other method is a single point on those. This sort of step missed our check against measurements. Against 3 measured activation energies of hydrides' and HCl's sticking on Si(001) and Ge(001), with zero-point terms added and the lowest of our mechanisms for each, r²SCAN+rVV10 was off by 0.33 eV on average (98% of their mean size), and too low in each. On the same structures the error was 0.26 eV (77%) in HSE06-D3(BJ), 0.21 eV (62%) in rev-vdW-DF2, 0.19 eV (57%) in RPBE. An apparent activation energy of sticking is only a rough measure of the saddle's energy from the gas. RPBE has no dispersion term, so can put a state that dispersion binds, as it does a large adsorbed molecule, far too high. The methods' agreement is therefore also counted without it. A value “on a cluster” is a hybrid's on the slab, corrected to the named method on a cluster that is cut from it, and so isn't independent of that hybrid's."}], "members": [{"member": "(001)-2×1 with rebonded SB steps, at two neighbouring rebonded atoms at a step's foot (bare Ge and bare Ge)", "r²SCAN+rVV10": 0.1, "HSE06-D3(BJ)": 0.13, "rev-vdW-DF2": 0.15, "RPBE": 0.19}, {"member": "(001)-2×1, at the two atoms of one dimer (bare Ge and bare Ge)", "r²SCAN+rVV10": 0.61, "CCSD(T) on a cluster": 0.75, "HSE06-D3(BJ)": 0.69, "rev-vdW-DF2": 0.64, "RPBE": 0.65, "ωB97M-V": 0.89}, {"member": "(110), at two bonded surface atoms (bare Ge and bare Ge)", "r²SCAN+rVV10": 0.61, "CCSD(T) on a cluster": 0.78, "HSE06-D3(BJ)": 0.7, "rev-vdW-DF2": 0.64, "RPBE": 0.63, "ωB97M-V on a cluster": 0.93}], "agreement": {"margin": 0.03, "all methods but RPBE and CCSD(T) on a cluster and ωB97M-V on a cluster": {"on_each_member's_sign": {"agree": 3, "disagree": 0}, "on_each_pair's_order": {"agree": 2, "disagree": 0, "too_close_to_tell": 1}}, "all methods": {"on_each_member's_sign": {"agree": 3, "disagree": 0}, "on_each_pair's_order": {"agree": 2, "disagree": 0, "too_close_to_tell": 1}}, "HSE06-D3(BJ) against r²SCAN+rVV10": {"on_each_member's_sign": {"agree": 3, "disagree": 0}, "on_each_pair's_order": {"agree": 2, "disagree": 0, "too_close_to_tell": 1}, "mean_difference": 0.0667, "mean_absolute_difference_as_percent_of_the_mean_size": 15.2, "mean_absolute_difference_in_changes_between_members_as_percent_of_their_mean_size": 11.8}, "rev-vdW-DF2 against r²SCAN+rVV10": {"on_each_member's_sign": {"agree": 3, "disagree": 0}, "on_each_pair's_order": {"agree": 2, "disagree": 0, "too_close_to_tell": 1}, "mean_difference": 0.0367, "mean_absolute_difference_as_percent_of_the_mean_size": 8.3, "mean_absolute_difference_in_changes_between_members_as_percent_of_their_mean_size": 3.9}, "RPBE against r²SCAN+rVV10": {"on_each_member's_sign": {"agree": 3, "disagree": 0}, "on_each_pair's_order": {"agree": 2, "disagree": 0, "too_close_to_tell": 1}, "mean_difference": 0.05, "mean_absolute_difference_as_percent_of_the_mean_size": 11.4, "mean_absolute_difference_in_changes_between_members_as_percent_of_their_mean_size": 13.7}, "CCSD(T) on a cluster against r²SCAN+rVV10": {"on_each_member's_sign": {"agree": 2, "disagree": 0}, "on_each_pair's_order": {"agree": 0, "disagree": 0, "too_close_to_tell": 1}, "mean_difference": 0.155, "mean_absolute_difference_as_percent_of_the_mean_size": 25.4, "mean_absolute_difference_in_changes_between_members_as_percent_of_their_mean_size": null}}}, {"quantity": "the largest rise on the whole way from the reactants to the products, any desorption included, in eV", "methods_and_checks": [{"for": ["(001)-2×1 with rebonded SB steps, at two neighbouring rebonded atoms at a step's foot (bare Ge and bare Ge)"], "about": "Plane-wave PAW DFT on slabs in the DFT code, with no zero-point terms. A learned potential proposed the structures, r²SCAN+rVV10 converged them, and any other method is a single point on those. This sort of step missed our check against measurements. Against 3 measured activation energies of hydrides' and HCl's sticking on Si(001) and Ge(001), with zero-point terms added and the lowest of our mechanisms for each, r²SCAN+rVV10 was off by 0.33 eV on average (98% of their mean size), and too low in each. On the same structures the error was 0.26 eV (77%) in HSE06-D3(BJ), 0.21 eV (62%) in rev-vdW-DF2, 0.19 eV (57%) in RPBE. An apparent activation energy of sticking is only a rough measure of the saddle's energy from the gas. RPBE has no dispersion term, so can put a state that dispersion binds, as it does a large adsorbed molecule, far too high. The methods' agreement is therefore also counted without it."}, {"for": ["(001)-2×1, at the two atoms of one dimer (bare Ge and bare Ge)", "(110), at two bonded surface atoms (bare Ge and bare Ge)"], "about": "Plane-wave PAW DFT on slabs in the DFT code, with no zero-point terms. A learned potential proposed the structures, r²SCAN+rVV10 converged them, and any other method is a single point on those. This sort of step missed our check against measurements. Against 3 measured activation energies of hydrides' and HCl's sticking on Si(001) and Ge(001), with zero-point terms added and the lowest of our mechanisms for each, r²SCAN+rVV10 was off by 0.33 eV on average (98% of their mean size), and too low in each. On the same structures the error was 0.26 eV (77%) in HSE06-D3(BJ), 0.21 eV (62%) in rev-vdW-DF2, 0.19 eV (57%) in RPBE. An apparent activation energy of sticking is only a rough measure of the saddle's energy from the gas. RPBE has no dispersion term, so can put a state that dispersion binds, as it does a large adsorbed molecule, far too high. The methods' agreement is therefore also counted without it. A value “on a cluster” is a hybrid's on the slab, corrected to the named method on a cluster that is cut from it, and so isn't independent of that hybrid's."}], "members": [{"member": "(001)-2×1 with rebonded SB steps, at two neighbouring rebonded atoms at a step's foot (bare Ge and bare Ge)", "r²SCAN+rVV10": 0.1, "HSE06-D3(BJ)": 0.13, "rev-vdW-DF2": 0.15, "RPBE": 0.19}, {"member": "(001)-2×1, at the two atoms of one dimer (bare Ge and bare Ge)", "r²SCAN+rVV10": 0.61, "CCSD(T) on a cluster": 0.75, "HSE06-D3(BJ)": 0.69, "rev-vdW-DF2": 0.64, "RPBE": 0.65, "ωB97M-V": 0.89}, {"member": "(110), at two bonded surface atoms (bare Ge and bare Ge)", "r²SCAN+rVV10": 0.61, "CCSD(T) on a cluster": 0.78, "HSE06-D3(BJ)": 0.7, "rev-vdW-DF2": 0.64, "RPBE": 0.63, "ωB97M-V on a cluster": 0.93}], "agreement": {"margin": 0.03, "all methods but RPBE and CCSD(T) on a cluster and ωB97M-V on a cluster": {"on_each_member's_sign": {"agree": 3, "disagree": 0}, "on_each_pair's_order": {"agree": 2, "disagree": 0, "too_close_to_tell": 1}}, "all methods": {"on_each_member's_sign": {"agree": 3, "disagree": 0}, "on_each_pair's_order": {"agree": 2, "disagree": 0, "too_close_to_tell": 1}}, "HSE06-D3(BJ) against r²SCAN+rVV10": {"on_each_member's_sign": {"agree": 3, "disagree": 0}, "on_each_pair's_order": {"agree": 2, "disagree": 0, "too_close_to_tell": 1}, "mean_difference": 0.0667, "mean_absolute_difference_as_percent_of_the_mean_size": 15.2, "mean_absolute_difference_in_changes_between_members_as_percent_of_their_mean_size": 11.8}, "rev-vdW-DF2 against r²SCAN+rVV10": {"on_each_member's_sign": {"agree": 3, "disagree": 0}, "on_each_pair's_order": {"agree": 2, "disagree": 0, "too_close_to_tell": 1}, "mean_difference": 0.0367, "mean_absolute_difference_as_percent_of_the_mean_size": 8.3, "mean_absolute_difference_in_changes_between_members_as_percent_of_their_mean_size": 3.9}, "RPBE against r²SCAN+rVV10": {"on_each_member's_sign": {"agree": 3, "disagree": 0}, "on_each_pair's_order": {"agree": 2, "disagree": 0, "too_close_to_tell": 1}, "mean_difference": 0.05, "mean_absolute_difference_as_percent_of_the_mean_size": 11.4, "mean_absolute_difference_in_changes_between_members_as_percent_of_their_mean_size": 13.7}, "CCSD(T) on a cluster against r²SCAN+rVV10": {"on_each_member's_sign": {"agree": 2, "disagree": 0}, "on_each_pair's_order": {"agree": 0, "disagree": 0, "too_close_to_tell": 1}, "mean_difference": 0.155, "mean_absolute_difference_as_percent_of_the_mean_size": 25.4, "mean_absolute_difference_in_changes_between_members_as_percent_of_their_mean_size": null}}}, {"quantity": "the saddle's energy from the gas, in eV", "methods_and_checks": [{"for": ["(001)-2×1 with rebonded SB steps, at two neighbouring rebonded atoms at a step's foot (bare Ge and bare Ge)"], "about": "Plane-wave PAW DFT on slabs in the DFT code, with no zero-point terms. A learned potential proposed the structures, r²SCAN+rVV10 converged them, and any other method is a single point on those. This sort of step missed our check against measurements. Against 3 measured activation energies of hydrides' and HCl's sticking on Si(001) and Ge(001), with zero-point terms added and the lowest of our mechanisms for each, r²SCAN+rVV10 was off by 0.33 eV on average (98% of their mean size), and too low in each. On the same structures the error was 0.26 eV (77%) in HSE06-D3(BJ), 0.21 eV (62%) in rev-vdW-DF2, 0.19 eV (57%) in RPBE. An apparent activation energy of sticking is only a rough measure of the saddle's energy from the gas. RPBE has no dispersion term, so can put a state that dispersion binds, as it does a large adsorbed molecule, far too high. The methods' agreement is therefore also counted without it."}, {"for": ["(001)-2×1, at the two atoms of one dimer (bare Ge and bare Ge)", "(110), at two bonded surface atoms (bare Ge and bare Ge)"], "about": "Plane-wave PAW DFT on slabs in the DFT code, with no zero-point terms. A learned potential proposed the structures, r²SCAN+rVV10 converged them, and any other method is a single point on those. This sort of step missed our check against measurements. Against 3 measured activation energies of hydrides' and HCl's sticking on Si(001) and Ge(001), with zero-point terms added and the lowest of our mechanisms for each, r²SCAN+rVV10 was off by 0.33 eV on average (98% of their mean size), and too low in each. On the same structures the error was 0.26 eV (77%) in HSE06-D3(BJ), 0.21 eV (62%) in rev-vdW-DF2, 0.19 eV (57%) in RPBE. An apparent activation energy of sticking is only a rough measure of the saddle's energy from the gas. RPBE has no dispersion term, so can put a state that dispersion binds, as it does a large adsorbed molecule, far too high. The methods' agreement is therefore also counted without it. A value “on a cluster” is a hybrid's on the slab, corrected to the named method on a cluster that is cut from it, and so isn't independent of that hybrid's."}], "members": [{"member": "(001)-2×1 with rebonded SB steps, at two neighbouring rebonded atoms at a step's foot (bare Ge and bare Ge)", "r²SCAN+rVV10": -0.62, "HSE06-D3(BJ)": -0.81, "rev-vdW-DF2": -0.63, "RPBE": -0.2}, {"member": "(001)-2×1, at the two atoms of one dimer (bare Ge and bare Ge)", "r²SCAN+rVV10": -0.15, "CCSD(T) on a cluster": -0.01, "HSE06-D3(BJ)": -0.25, "rev-vdW-DF2": 0.0, "RPBE": 0.42, "ωB97M-V": 0.08}, {"member": "(110), at two bonded surface atoms (bare Ge and bare Ge)", "r²SCAN+rVV10": -0.07, "CCSD(T) on a cluster": 0.05, "HSE06-D3(BJ)": -0.15, "rev-vdW-DF2": 0.1, "RPBE": 0.62, "ωB97M-V on a cluster": 0.17}], "agreement": {"margin": 0.03, "all methods but RPBE and CCSD(T) on a cluster and ωB97M-V on a cluster": {"on_each_member's_sign": {"agree": 1, "disagree": 2}, "on_each_pair's_order": {"agree": 3, "disagree": 0}}, "all methods": {"on_each_member's_sign": {"agree": 1, "disagree": 2}, "on_each_pair's_order": {"agree": 3, "disagree": 0}}, "HSE06-D3(BJ) against r²SCAN+rVV10": {"on_each_member's_sign": {"agree": 3, "disagree": 0}, "on_each_pair's_order": {"agree": 3, "disagree": 0}, "mean_difference": -0.123, "mean_absolute_difference_as_percent_of_the_mean_size": 44.0, "mean_absolute_difference_in_changes_between_members_as_percent_of_their_mean_size": 20.0}, "rev-vdW-DF2 against r²SCAN+rVV10": {"on_each_member's_sign": {"agree": 1, "disagree": 1, "too_close_to_tell": 1}, "on_each_pair's_order": {"agree": 3, "disagree": 0}, "mean_difference": 0.103, "mean_absolute_difference_as_percent_of_the_mean_size": 39.3, "mean_absolute_difference_in_changes_between_members_as_percent_of_their_mean_size": 32.7}, "RPBE against r²SCAN+rVV10": {"on_each_member's_sign": {"agree": 1, "disagree": 2}, "on_each_pair's_order": {"agree": 3, "disagree": 0}, "mean_difference": 0.56, "mean_absolute_difference_as_percent_of_the_mean_size": 200.0, "mean_absolute_difference_in_changes_between_members_as_percent_of_their_mean_size": 49.1}, "CCSD(T) on a cluster against r²SCAN+rVV10": {"on_each_member's_sign": {"agree": 0, "disagree": 1, "too_close_to_tell": 1}, "on_each_pair's_order": {"agree": 1, "disagree": 0}, "mean_difference": 0.13, "mean_absolute_difference_as_percent_of_the_mean_size": 118.2, "mean_absolute_difference_in_changes_between_members_as_percent_of_their_mean_size": 25.0}}}, {"quantity": "the adsorption energy, in eV", "methods_and_checks": [{"for": ["(001)-2×1 with rebonded SB steps, at two neighbouring rebonded atoms at a step's foot (bare Ge and bare Ge)"], "about": "Plane-wave PAW DFT on slabs in the DFT code, with no zero-point terms. A learned potential proposed the structures, r²SCAN+rVV10 converged them, and any other method is a single point on those. This sort of step missed our check against measurements. Against 3 measured activation energies of hydrides' and HCl's sticking on Si(001) and Ge(001), with zero-point terms added and the lowest of our mechanisms for each, r²SCAN+rVV10 was off by 0.33 eV on average (98% of their mean size), and too low in each. On the same structures the error was 0.26 eV (77%) in HSE06-D3(BJ), 0.21 eV (62%) in rev-vdW-DF2, 0.19 eV (57%) in RPBE. An apparent activation energy of sticking is only a rough measure of the saddle's energy from the gas. RPBE has no dispersion term, so can put a state that dispersion binds, as it does a large adsorbed molecule, far too high. The methods' agreement is therefore also counted without it."}, {"for": ["(001)-2×1, at the two atoms of one dimer (bare Ge and bare Ge)", "(110), at two bonded surface atoms (bare Ge and bare Ge)"], "about": "Plane-wave PAW DFT on slabs in the DFT code, with no zero-point terms. A learned potential proposed the structures, r²SCAN+rVV10 converged them, and any other method is a single point on those. This sort of step missed our check against measurements. Against 3 measured activation energies of hydrides' and HCl's sticking on Si(001) and Ge(001), with zero-point terms added and the lowest of our mechanisms for each, r²SCAN+rVV10 was off by 0.33 eV on average (98% of their mean size), and too low in each. On the same structures the error was 0.26 eV (77%) in HSE06-D3(BJ), 0.21 eV (62%) in rev-vdW-DF2, 0.19 eV (57%) in RPBE. An apparent activation energy of sticking is only a rough measure of the saddle's energy from the gas. RPBE has no dispersion term, so can put a state that dispersion binds, as it does a large adsorbed molecule, far too high. The methods' agreement is therefore also counted without it. A value “on a cluster” is a hybrid's on the slab, corrected to the named method on a cluster that is cut from it, and so isn't independent of that hybrid's."}], "members": [{"member": "(001)-2×1 with rebonded SB steps, at two neighbouring rebonded atoms at a step's foot (bare Ge and bare Ge)", "r²SCAN+rVV10": -0.72, "HSE06-D3(BJ)": -0.93, "rev-vdW-DF2": -0.78, "RPBE": -0.38}, {"member": "(001)-2×1, at the two atoms of one dimer (bare Ge and bare Ge)", "r²SCAN+rVV10": -0.76, "CCSD(T) on a cluster": -0.77, "HSE06-D3(BJ)": -0.94, "rev-vdW-DF2": -0.65, "RPBE": -0.23, "ωB97M-V": -0.81}, {"member": "(110), at two bonded surface atoms (bare Ge and bare Ge)", "r²SCAN+rVV10": -0.68, "CCSD(T) on a cluster": -0.73, "HSE06-D3(BJ)": -0.86, "rev-vdW-DF2": -0.54, "RPBE": -0.02, "ωB97M-V on a cluster": -0.76}], "agreement": {"margin": 0.03, "all methods but RPBE and CCSD(T) on a cluster and ωB97M-V on a cluster": {"on_each_member's_sign": {"agree": 3, "disagree": 0}, "on_each_pair's_order": {"agree": 2, "disagree": 1}}, "all methods": {"on_each_member's_sign": {"agree": 2, "disagree": 0, "too_close_to_tell": 1}, "on_each_pair's_order": {"agree": 2, "disagree": 1}}, "HSE06-D3(BJ) against r²SCAN+rVV10": {"on_each_member's_sign": {"agree": 3, "disagree": 0}, "on_each_pair's_order": {"agree": 2, "disagree": 0, "too_close_to_tell": 1}, "mean_difference": -0.19, "mean_absolute_difference_as_percent_of_the_mean_size": 26.4, "mean_absolute_difference_in_changes_between_members_as_percent_of_their_mean_size": 37.5}, "rev-vdW-DF2 against r²SCAN+rVV10": {"on_each_member's_sign": {"agree": 3, "disagree": 0}, "on_each_pair's_order": {"agree": 2, "disagree": 1}, "mean_difference": 0.0633, "mean_absolute_difference_as_percent_of_the_mean_size": 14.4, "mean_absolute_difference_in_changes_between_members_as_percent_of_their_mean_size": 250.0}, "RPBE against r²SCAN+rVV10": {"on_each_member's_sign": {"agree": 2, "disagree": 0, "too_close_to_tell": 1}, "on_each_pair's_order": {"agree": 2, "disagree": 1}, "mean_difference": 0.51, "mean_absolute_difference_as_percent_of_the_mean_size": 70.8, "mean_absolute_difference_in_changes_between_members_as_percent_of_their_mean_size": 400.0}, "CCSD(T) on a cluster against r²SCAN+rVV10": {"on_each_member's_sign": {"agree": 2, "disagree": 0}, "on_each_pair's_order": {"agree": 1, "disagree": 0}, "mean_difference": -0.03, "mean_absolute_difference_as_percent_of_the_mean_size": 4.2, "mean_absolute_difference_in_changes_between_members_as_percent_of_their_mean_size": 50.0}}}, {"quantity": "the reaction energy, in eV", "methods_and_checks": [{"for": ["(001)-2×1 with rebonded SB steps, at two neighbouring rebonded atoms at a step's foot (bare Ge and bare Ge)"], "about": "Plane-wave PAW DFT on slabs in the DFT code, with no zero-point terms. A learned potential proposed the structures, r²SCAN+rVV10 converged them, and any other method is a single point on those. This sort of step missed our check against measurements. Against 3 measured activation energies of hydrides' and HCl's sticking on Si(001) and Ge(001), with zero-point terms added and the lowest of our mechanisms for each, r²SCAN+rVV10 was off by 0.33 eV on average (98% of their mean size), and too low in each. On the same structures the error was 0.26 eV (77%) in HSE06-D3(BJ), 0.21 eV (62%) in rev-vdW-DF2, 0.19 eV (57%) in RPBE. An apparent activation energy of sticking is only a rough measure of the saddle's energy from the gas. RPBE has no dispersion term, so can put a state that dispersion binds, as it does a large adsorbed molecule, far too high. The methods' agreement is therefore also counted without it."}, {"for": ["(001)-2×1, at the two atoms of one dimer (bare Ge and bare Ge)", "(110), at two bonded surface atoms (bare Ge and bare Ge)"], "about": "Plane-wave PAW DFT on slabs in the DFT code, with no zero-point terms. A learned potential proposed the structures, r²SCAN+rVV10 converged them, and any other method is a single point on those. This sort of step missed our check against measurements. Against 3 measured activation energies of hydrides' and HCl's sticking on Si(001) and Ge(001), with zero-point terms added and the lowest of our mechanisms for each, r²SCAN+rVV10 was off by 0.33 eV on average (98% of their mean size), and too low in each. On the same structures the error was 0.26 eV (77%) in HSE06-D3(BJ), 0.21 eV (62%) in rev-vdW-DF2, 0.19 eV (57%) in RPBE. An apparent activation energy of sticking is only a rough measure of the saddle's energy from the gas. RPBE has no dispersion term, so can put a state that dispersion binds, as it does a large adsorbed molecule, far too high. The methods' agreement is therefore also counted without it. A value “on a cluster” is a hybrid's on the slab, corrected to the named method on a cluster that is cut from it, and so isn't independent of that hybrid's."}], "members": [{"member": "(001)-2×1 with rebonded SB steps, at two neighbouring rebonded atoms at a step's foot (bare Ge and bare Ge)", "r²SCAN+rVV10": -2.18, "HSE06-D3(BJ)": -2.33, "rev-vdW-DF2": -2.05, "RPBE": -1.66}, {"member": "(001)-2×1, at the two atoms of one dimer (bare Ge and bare Ge)", "r²SCAN+rVV10": -2.03, "CCSD(T) on a cluster": -2.11, "HSE06-D3(BJ)": -2.14, "rev-vdW-DF2": -1.72, "RPBE": -1.32, "ωB97M-V": -2.13}, {"member": "(110), at two bonded surface atoms (bare Ge and bare Ge)", "r²SCAN+rVV10": -1.98, "HSE06-D3(BJ)": -2.11, "rev-vdW-DF2": -1.66, "RPBE": -1.15}], "agreement": {"margin": 0.03, "all methods but RPBE and CCSD(T) on a cluster": {"on_each_member's_sign": {"agree": 3, "disagree": 0}, "on_each_pair's_order": {"agree": 2, "disagree": 0, "too_close_to_tell": 1}}, "all methods": {"on_each_member's_sign": {"agree": 3, "disagree": 0}, "on_each_pair's_order": {"agree": 2, "disagree": 0, "too_close_to_tell": 1}}, "HSE06-D3(BJ) against r²SCAN+rVV10": {"on_each_member's_sign": {"agree": 3, "disagree": 0}, "on_each_pair's_order": {"agree": 2, "disagree": 0, "too_close_to_tell": 1}, "mean_difference": -0.13, "mean_absolute_difference_as_percent_of_the_mean_size": 6.3, "mean_absolute_difference_in_changes_between_members_as_percent_of_their_mean_size": 20.0}, "rev-vdW-DF2 against r²SCAN+rVV10": {"on_each_member's_sign": {"agree": 3, "disagree": 0}, "on_each_pair's_order": {"agree": 3, "disagree": 0}, "mean_difference": 0.253, "mean_absolute_difference_as_percent_of_the_mean_size": 12.3, "mean_absolute_difference_in_changes_between_members_as_percent_of_their_mean_size": 95.0}, "RPBE against r²SCAN+rVV10": {"on_each_member's_sign": {"agree": 3, "disagree": 0}, "on_each_pair's_order": {"agree": 3, "disagree": 0}, "mean_difference": 0.687, "mean_absolute_difference_as_percent_of_the_mean_size": 33.3, "mean_absolute_difference_in_changes_between_members_as_percent_of_their_mean_size": 155.0}}}]}